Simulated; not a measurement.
{"formula": "Cu3Al", "space_group": "Fm-3m", "property": "Bader charges", "method": {"name": "r²SCAN, with Bader's analysis of the density", "program": "our DFT code", "known_error": "In our tests on over 100 crystals, our DFT code's and VASP's mean charges of an element differed by 0.01 e in the median, and by about 0.3 e at most, in perchlorates, where our DFT code's match a calculation with all the electrons."}, "notes": ["Sites are numbered by element in the order of the structure's list, and are given only where an element's atoms differ by 0.05 e or more.", "A Bader charge is not an oxidation state: in a salt it's usually smaller, and in an alloy it also counts how the atoms share the space.", "Our own script averages the atoms' charges, and gives any maximum of the density on a bond between two like atoms of a non-metal or metalloid to those atoms.", "Electrons between the atoms, as in an electride, count as an atom's unless the density has a maximum there.", "The remaining notes are on the crystal's structure and ground state.", "A real form can lie above another if it is made at high pressure or temperature. DFT can also misrank two forms, as r²SCAN puts rutile above anatase, and hcp Co above bcc."], "structure": {"cell": {"a": 5.781}, "sites": [["Cu", "4a", 0, 0, 0], ["Cu", "8c", 0.25, 0.25, 0.25], ["Al", "4b", 0.5, 0.5, 0.5]], "relaxed_in": "r²SCAN", "starting_structure": "a calculated one from the Materials Project"}, "values": {"mean_charges_e": {"Cu": -0.54, "Al": 1.63}, "charges_of_unlike_sites_e": {"Cu1": -0.15, "Cu2": -0.74}, "mean_basin_volumes_Å3": {"Cu": 13.7, "Al": 7.2}}, "ground_state": {"method": "r²SCAN", "program": "our DFT code", "energy_above_hull_meV_per_atom": 17, "magnetic_order": "none"}, "notes_on_the_results": {"notes": ["The remaining notes are on the crystal's structure and ground state.", "The crystal lies 17 meV per atom above another structure of this formula, one from the Materials Project in space group Pmmn."]}, "run_times": {"this_property": ["Our DFT code, r²SCAN single point with Bader charges (4 atoms, 16×16×16 k-mesh): 9 s on 4 vCPUs (AMD EPYC)."]}}